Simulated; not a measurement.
{"material": "amorphous La₀.₈Hf₀.₂O₁.₃₇N₀.₁₅ on Si", "family": "amorphous insulators on silicon, germanium and other cubic channels", "design": {"channel": "Si", "host": "La", "guest": "Hf", "share": 0.2, "nitrogen": 0.1}, "what": "one periodic stack of amorphous La₀.₈Hf₀.₂O₁.₃₇N₀.₁₅ and Si(001), with two interfaces", "formula": "Hf8La32N8O68Si88", "method": "A stack is periodic, with two abrupt interfaces on Si(001), and has no native oxide, interlayer, hydrogen or fixed charge. The insulator has just enough extra anions to take the electrons of the faces' cut bonds. The insulator was melted and quenched between the faces by the learned potential PET-MAD, with every mass set to 25 u, under restraints that keep the channel whole, its back bonds free of anions, the anions apart and the film unpolarised. Then r²SCAN relaxed it for up to about eight steps at one k-point, with the channel's inner planes held, and lined up the two sides by the potentials at their atoms. The insulator's edges are medians over 6 cells of the glass alone, which PET-MAD quenched and r²SCAN relaxed. They are from PBE0 with 1/ε∞ of exact exchange, in one snapshot of PET-MAD's zero-point and 300 K vibrations. The channel's edges are HSE06's at r²SCAN's lattice, with the valence edge raised as spin–orbit coupling raises r²SCAN's. The code is our DFT code, but for the channel's lattice and spin–orbit shift and the glass's ε∞, which are VASP's.", "check_against_measurements": {"summary": "This method failed its check, against internal photoemission from one group on 12 channels and photoemission from seven groups on silicon. Between channels, a change in the insulator's conduction edge over the channel's valence edge was 0.68 eV off (root mean square), where 0.5 was allowed and predicting no change gives 0.70. A change of insulator was 0.69 eV off for electrons, against 0.64, and 0.87 for holes, against 0.92. Without silica, both were about twice as far off as predicting no change. Against internal photoemission, the conduction edges of insulators other than silica lay 0.5 eV too low on silicon, on average, and 0.5 eV too high on germanium. Barriers for holes were 0.7 eV too high on average, and Al₂O₃'s and HfO₂'s on silicon 0.9 to 2.3 eV too high. Nine of the alloy channels weren't compared, SiGe among them. The channel's gap, which the barrier for electrons subtracts, is unchecked, as are the density, the permittivity and the bonds.", "properties": {}}, "caveats": ["The potential feels no long-range field, and it sets where the ions near the interface end up, and so the interface's dipole. Melting eight pairs again in r²SCAN moved their mean barriers by up to 0.7 eV, and the standard errors leave that out.", "A stack has a gap if r²SCAN gives it over 0.3 eV at its one k-point. The others are averaged in, and the mean is unsound if they are the majority.", "By our own rule, a cell is partly crystallised if its cations' strongest Bragg peak is over half a perfect crystal's. Glassy ones have 0.15 to 0.4 of it, and some lie between.", "The hybrid's gaps of these glasses can miss those of real films by about 2 eV either way. Silica's is 9.9 eV against a measured 8.9 (Afanas'ev and Stesmans, 2000)."], "against_photoemission": "This very pair wasn't compared. In the check's AlLaO₃ on Si, the insulator's conduction edge over the channel's valence edge is within 0.1 eV of one group's measured value, and the barrier for holes is 0.36 eV above what follows from that group's gap of the insulator. In the check's LaLuO₃ on Si, the insulator's conduction edge over the channel's valence edge is 0.12 eV below one group's measured value, and the barrier for holes is 0.21 eV above what follows from that group's gap of the insulator. In the check's LaScO₃ on Si, the insulator's conduction edge over the channel's valence edge is 0.18 eV below one group's measured value, and the barrier for holes is within 0.1 eV of what follows from that group's gap of the insulator. Nitrogen moves the valence edge, and this design may miss by another amount.", "this_stack": {"electron_barrier_ev": 1.105, "hole_barrier_ev": 1.859, "r2scan_gap_at_one_k_point_ev": 1.132}, "mean_of_all_stacks": {"electron_barrier_ev": 1.389, "hole_barrier_ev": 1.575, "percent_with_a_gap": 70.0}, "partly_crystallised": false, "strongest_bragg_peak_of_the_cations": 0.226, "mean_atom_of_the_channel_faces": {"bonds_to_insulator_anions": 2.0, "bonds_to_insulator_cations": 0.0, "bonds_along_the_face": 0.0, "share_with_under_four_bonds": 0.0}, "largest_force_left_ev_angstrom": 0.03, "quench_ps": 13.8, "structure_from_learned_potential": {"lattice_angstrom": [[10.88, 0.0, 0.0], [0.0, 10.88, 0.0], [0.0, 0.0, 31.526]], "sites_fractional": [["Si", 0.9802, 0.9758, 0.4324], ["Si", 0.2771, 0.2701, 0.4266], ["Si", 0.0322, 0.5163, 0.4377], ["Si", 0.2298, 0.7265, 0.4338], ["Si", 0.5259, 0.0165, 0.431], ["Si", 0.7346, 0.2299, 0.4331], ["Si", 0.4817, 0.4756, 0.433], ["Si", 0.7795, 0.7651, 0.4293], ["Si", 0.1281, 0.3787, 0.3886], ["Si", 0.3824, 0.1218, 0.3875], ["Si", 0.1244, 0.8695, 0.3895], ["Si", 0.3772, 0.6242, 0.3904], ["Si", 0.6272, 0.3735, 0.39], ["Si", 0.8795, 0.1253, 0.3901], ["Si", 0.6294, 0.8707, 0.388], ["Si", 0.8876, 0.6187, 0.3902], ["Si", 0.0018, 0.2517, 0.3463], ["Si", 0.2492, 0.998, 0.3463], ["Si", 0.0015, 0.748, 0.3449], ["Si", 0.2518, 0.5027, 0.3452], ["Si", 0.5035, 0.2509, 0.3447], ["Si", 0.7522, 0.0024, 0.3455], ["Si", 0.4997, 0.7489, 0.3458], ["Si", 0.7525, 0.5011, 0.3469], ["Si", 0.125, 0.125, 0.302], ["Si", 0.375, 0.375, 0.302], ["Si", 0.125, 0.625, 0.302], ["Si", 0.375, 0.875, 0.302], ["Si", 0.625, 0.125, 0.302], ["Si", 0.875, 0.375, 0.302], ["Si", 0.625, 0.625, 0.302], ["Si", 0.875, 0.875, 0.302], ["Si", 0.0, 0.0, 0.2588], ["Si", 0.25, 0.25, 0.2588], ["Si", 0.0, 0.5, 0.2588], ["Si", 0.25, 0.75, 0.2588], ["Si", 0.5, 0.0, 0.2588], ["Si", 0.75, 0.25, 0.2588], ["Si", 0.5, 0.5, 0.2588], ["Si", 0.75, 0.75, 0.2588], ["Si", 0.125, 0.375, 0.2157], ["Si", 0.375, 0.125, 0.2157], ["Si", 0.125, 0.875, 0.2157], ["Si", 0.375, 0.625, 0.2157], ["Si", 0.625, 0.375, 0.2157], ["Si", 0.875, 0.125, 0.2157], ["Si", 0.625, 0.875, 0.2157], ["Si", 0.875, 0.625, 0.2157], ["Si", 0.0, 0.25, 0.1725], ["Si", 0.25, 0.0, 0.1725], ["Si", 0.0, 0.75, 0.1725], ["Si", 0.25, 0.5, 0.1725], ["Si", 0.5, 0.25, 0.1725], ["Si", 0.75, 0.0, 0.1725], ["Si", 0.5, 0.75, 0.1725], ["Si", 0.75, 0.5, 0.1725], ["Si", 0.125, 0.125, 0.1294], ["Si", 0.375, 0.375, 0.1294], ["Si", 0.125, 0.625, 0.1294], ["Si", 0.375, 0.875, 0.1294], ["Si", 0.625, 0.125, 0.1294], ["Si", 0.875, 0.375, 0.1294], ["Si", 0.625, 0.625, 0.1294], ["Si", 0.875, 0.875, 0.1294], ["Si", 0.0003, 0.003, 0.0857], ["Si", 0.2479, 0.2502, 0.0862], ["Si", 0.9986, 0.5012, 0.0847], ["Si", 0.2457, 0.7528, 0.0851], ["Si", 0.4989, 0.0019, 0.0861], ["Si", 0.7527, 0.2483, 0.0851], ["Si", 0.4959, 0.5013, 0.0859], ["Si", 0.7491, 0.7522, 0.0867], ["Si", 0.1209, 0.3703, 0.0416], ["Si", 0.3701, 0.1221, 0.0429], ["Si", 0.1243, 0.8814, 0.0411], ["Si", 0.3668, 0.6257, 0.0418], ["Si", 0.6209, 0.371, 0.044], ["Si", 0.881, 0.1277, 0.0403], ["Si", 0.6305, 0.8841, 0.0438], ["Si", 0.8731, 0.6311, 0.0424], ["Si", 0.0245, 0.2261, 0.9927], ["Si", 0.2354, 0.0203, 0.9955], ["Si", 0.9747, 0.7863, 0.9977], ["Si", 0.2607, 0.4738, 0.997], ["Si", 0.4762, 0.2636, 0.0015], ["Si", 0.7752, 0.9846, 0.9983], ["Si", 0.519, 0.7409, 0.005], ["Si", 0.7189, 0.5192, 0.0023], ["O", 0.637, 0.1144, 0.4437], ["N", 0.451, 0.7859, 0.646], ["O", 0.7127, 0.4721, 0.5673], ["O", 0.0563, 0.4893, 0.6659], ["O", 0.7147, 0.0537, 0.9565], ["N", 0.2883, 0.9132, 0.7241], ["La", 0.656, 0.7248, 0.6815], ["La", 0.9737, 0.51, 0.9558], ["O", 0.2961, 0.9671, 0.9519], ["La", 0.5141, 0.7474, 0.4893], ["O", 0.1843, 0.1557, 0.5505], ["N", 0.8732, 0.8832, 0.9754], ["La", 0.0618, 0.0578, 0.5976], ["O", 0.92, 0.9999, 0.7378], ["N", 0.211, 0.5074, 0.9473], ["N", 0.7561, 0.4773, 0.9529], ["O", 0.8771, 0.9689, 0.565], ["La", 0.6273, 0.8325, 0.8213], ["O", 0.4295, 0.7641, 0.7813], ["La", 0.7249, 0.0492, 0.5192], ["La", 0.2401, 0.0104, 0.5013], ["O", 0.2011, 0.2186, 0.8753], ["O", 0.6611, 0.8412, 0.8935], ["Hf", 0.2269, 0.2602, 0.8052], ["La", 0.4525, 0.5535, 0.8082], ["La", 0.059, 0.4695, 0.7422], ["O", 0.0923, 0.6991, 0.7255], ["La", 0.4698, 0.9885, 0.7523], ["O", 0.7228, 0.6981, 0.4707], ["O", 0.9306, 0.2747, 0.734], ["Hf", 0.3341, 0.9312, 0.6613], ["O", 0.5771, 0.386, 0.8872], ["O", 0.1335, 0.1247, 0.9824], ["O", 0.3363, 0.4562, 0.6638], ["O", 0.1829, 0.7938, 0.8849], ["O", 0.9425, 0.4657, 0.8803], ["O", 0.1975, 0.6167, 0.5967], ["O", 0.903, 0.6685, 0.5535], ["O", 0.4007, 0.5909, 0.8862], ["La", 0.6083, 0.6134, 0.9099], ["La", 0.4043, 0.3005, 0.712], ["Hf", 0.182, 0.3856, 0.6311], ["O", 0.2071, 0.2192, 0.6541], ["O", 0.3775, 0.3753, 0.9889], ["O", 0.0834, 0.3752, 0.8208], ["La", 0.2217, 0.9741, 0.8512], ["O", 0.1362, 0.8894, 0.5513], ["Hf", 0.0289, 0.2907, 0.8818], ["O", 0.5327, 0.4085, 0.7575], ["O", 0.8526, 0.5413, 0.7612], ["O", 0.1216, 0.1092, 0.7977], ["O", 0.6722, 0.1421, 0.7582], ["O", 0.6531, 0.1157, 0.8746], ["La", 0.8602, 0.4921, 0.6157], ["La", 0.7554, 0.0637, 0.6875], ["O", 0.153, 0.9224, 0.6468], ["O", 0.4323, 0.9633, 0.8503], ["La", 0.3641, 0.374, 0.9067], ["La", 0.923, 0.8051, 0.7694], ["O", 0.8655, 0.8809, 0.4468], ["La", 0.4006, 0.5834, 0.6057], ["O", 0.4456, 0.7462, 0.5575], ["O", 0.7659, 0.2681, 0.4818], ["O", 0.9794, 0.453, 0.4814], ["O", 0.0444, 0.3678, 0.5867], ["O", 0.2891, 0.7921, 0.4764], ["O", 0.4881, 0.9697, 0.4786], ["Hf", 0.8147, 0.8094, 0.5823], ["O", 0.7656, 0.3457, 0.8116], ["La", 0.5687, 0.248, 0.8213], ["O", 0.8289, 0.9246, 0.8236], ["La", 0.128, 0.6145, 0.8492], ["O", 0.3888, 0.1693, 0.7788], ["N", 0.1318, 0.6239, 0.4555], ["O", 0.6205, 0.2479, 0.6665], ["La", 0.7638, 0.4917, 0.5009], ["N", 0.6655, 0.6204, 0.8353], ["O", 0.2068, 0.3107, 0.7433], ["Hf", 0.821, 0.5219, 0.8246], ["O", 0.0391, 0.0216, 0.4758], ["O", 0.4822, 0.7846, 0.9569], ["O", 0.223, 0.211, 0.4694], ["O", 0.6861, 0.8763, 0.6283], ["O", 0.3747, 0.3747, 0.4453], ["La", 0.0869, 0.715, 0.6528], ["O", 0.1378, 0.8268, 0.802], ["La", 0.2696, 0.7277, 0.9438], ["La", 0.731, 0.3766, 0.7266], ["O", 0.3861, 0.0024, 0.6013], ["O", 0.9457, 0.6655, 0.8266], ["O", 0.5374, 0.527, 0.4774], ["O", 0.9173, 0.1564, 0.87], ["O", 0.9336, 0.1069, 0.6568], ["La", 0.8726, 0.1419, 0.7947], ["O", 0.8766, 0.7224, 0.6377], ["O", 0.6152, 0.6291, 0.9936], ["O", 0.0488, 0.7158, 0.9597], ["O", 0.681, 0.8529, 0.7374], ["N", 0.9792, 0.288, 0.9464], ["La", 0.8381, 0.9581, 0.8979], ["O", 0.6655, 0.8425, 0.5439], ["O", 0.7207, 0.5252, 0.6717], ["O", 0.5103, 0.2139, 0.9538], ["O", 0.4439, 0.0764, 0.6819], ["O", 0.3132, 0.3822, 0.5818], ["Hf", 0.5263, 0.8841, 0.5916], ["La", 0.478, 0.1952, 0.6144], ["La", 0.7208, 0.271, 0.9253], ["O", 0.6, 0.0739, 0.5731], ["La", 0.1113, 0.7018, 0.5312], ["O", 0.2394, 0.5818, 0.7858], ["La", 0.1661, 0.3441, 0.526], ["La", 0.0857, 0.1176, 0.7118], ["O", 0.3686, 0.362, 0.8326], ["La", 0.5153, 0.993, 0.9198], ["Hf", 0.2469, 0.7616, 0.759]]}, "structure_after_r2scan": {"lattice_angstrom": [[10.88, 0.0, 0.0], [0.0, 10.88, 0.0], [0.0, 0.0, 31.526]], "sites_fractional": [["Si", 0.9815, 0.9741, 0.4317], ["Si", 0.2774, 0.2701, 0.4261], ["Si", 0.0312, 0.5183, 0.4373], ["Si", 0.2289, 0.7261, 0.4338], ["Si", 0.5243, 0.0159, 0.4297], ["Si", 0.7341, 0.2275, 0.4312], ["Si", 0.4807, 0.4768, 0.4316], ["Si", 0.7787, 0.7666, 0.4292], ["Si", 0.1269, 0.3786, 0.389], ["Si", 0.3805, 0.1214, 0.3869], ["Si", 0.1243, 0.8676, 0.3891], ["Si", 0.3757, 0.625, 0.3899], ["Si", 0.6276, 0.3743, 0.3894], ["Si", 0.8808, 0.1242, 0.3897], ["Si", 0.6286, 0.8701, 0.3876], ["Si", 0.8871, 0.6203, 0.3901], ["Si", 0.0019, 0.2518, 0.3459], ["Si", 0.2481, 0.997, 0.3458], ["Si", 0.0014, 0.7477, 0.3444], ["Si", 0.2506, 0.5017, 0.3451], ["Si", 0.5033, 0.2504, 0.3445], ["Si", 0.7522, 0.0022, 0.3452], ["Si", 0.4991, 0.7484, 0.3454], ["Si", 0.753, 0.5019, 0.3465], ["Si", 0.125, 0.125, 0.302], ["Si", 0.375, 0.375, 0.302], ["Si", 0.125, 0.625, 0.302], ["Si", 0.375, 0.875, 0.302], ["Si", 0.625, 0.125, 0.302], ["Si", 0.875, 0.375, 0.302], ["Si", 0.625, 0.625, 0.302], ["Si", 0.875, 0.875, 0.302], ["Si", 0.0, 0.0, 0.2588], ["Si", 0.25, 0.25, 0.2588], ["Si", 0.0, 0.5, 0.2588], ["Si", 0.25, 0.75, 0.2588], ["Si", 0.5, 0.0, 0.2588], ["Si", 0.75, 0.25, 0.2588], ["Si", 0.5, 0.5, 0.2588], ["Si", 0.75, 0.75, 0.2588], ["Si", 0.125, 0.375, 0.2157], ["Si", 0.375, 0.125, 0.2157], ["Si", 0.125, 0.875, 0.2157], ["Si", 0.375, 0.625, 0.2157], ["Si", 0.625, 0.375, 0.2157], ["Si", 0.875, 0.125, 0.2157], ["Si", 0.625, 0.875, 0.2157], ["Si", 0.875, 0.625, 0.2157], ["Si", 0.0, 0.25, 0.1725], ["Si", 0.25, 0.0, 0.1725], ["Si", 0.0, 0.75, 0.1725], ["Si", 0.25, 0.5, 0.1725], ["Si", 0.5, 0.25, 0.1725], ["Si", 0.75, 0.0, 0.1725], ["Si", 0.5, 0.75, 0.1725], ["Si", 0.75, 0.5, 0.1725], ["Si", 0.125, 0.125, 0.1294], ["Si", 0.375, 0.375, 0.1294], ["Si", 0.125, 0.625, 0.1294], ["Si", 0.375, 0.875, 0.1294], ["Si", 0.625, 0.125, 0.1294], ["Si", 0.875, 0.375, 0.1294], ["Si", 0.625, 0.625, 0.1294], ["Si", 0.875, 0.875, 0.1294], ["Si", 0.9997, 0.0032, 0.0859], ["Si", 0.2469, 0.251, 0.0865], ["Si", 0.9975, 0.5021, 0.0849], ["Si", 0.2449, 0.753, 0.0855], ["Si", 0.4982, 0.0024, 0.0866], ["Si", 0.7519, 0.2492, 0.0855], ["Si", 0.4956, 0.5008, 0.0861], ["Si", 0.7477, 0.7529, 0.0869], ["Si", 0.1182, 0.3698, 0.0418], ["Si", 0.3689, 0.122, 0.0437], ["Si", 0.1219, 0.8792, 0.0414], ["Si", 0.3642, 0.6244, 0.0425], ["Si", 0.6201, 0.3702, 0.0439], ["Si", 0.8788, 0.128, 0.0411], ["Si", 0.6278, 0.8844, 0.044], ["Si", 0.8711, 0.6313, 0.0426], ["Si", 0.0215, 0.2249, 0.9933], ["Si", 0.2327, 0.0202, 0.9971], ["Si", 0.9714, 0.785, 0.998], ["Si", 0.2583, 0.4735, 0.9976], ["Si", 0.4729, 0.2638, 0.0019], ["Si", 0.7729, 0.9851, 0.9994], ["Si", 0.5159, 0.7397, 0.0062], ["Si", 0.717, 0.5202, 0.0029], ["O", 0.6349, 0.1143, 0.4419], ["N", 0.4482, 0.7884, 0.6457], ["O", 0.7183, 0.468, 0.564], ["O", 0.0487, 0.49, 0.6666], ["O", 0.7112, 0.0556, 0.9581], ["N", 0.2836, 0.9077, 0.7241], ["La", 0.656, 0.7238, 0.6816], ["La", 0.9716, 0.5074, 0.9556], ["O", 0.2944, 0.9669, 0.9538], ["La", 0.5129, 0.7482, 0.4897], ["O", 0.1886, 0.1607, 0.5507], ["N", 0.8713, 0.8847, 0.9766], ["La", 0.0621, 0.0656, 0.5978], ["O", 0.9153, 0.9982, 0.7375], ["N", 0.2089, 0.5079, 0.948], ["N", 0.7528, 0.4802, 0.953], ["O", 0.8728, 0.9792, 0.566], ["La", 0.6188, 0.8351, 0.823], ["O", 0.4233, 0.7638, 0.7828], ["La", 0.7182, 0.0555, 0.519], ["La", 0.2441, 0.012, 0.502], ["O", 0.1978, 0.2176, 0.8756], ["O", 0.6553, 0.8404, 0.895], ["Hf", 0.2215, 0.259, 0.805], ["La", 0.4498, 0.5514, 0.8086], ["La", 0.0507, 0.4693, 0.7434], ["O", 0.0846, 0.698, 0.7266], ["La", 0.4636, 0.987, 0.7517], ["O", 0.7225, 0.6986, 0.4706], ["O", 0.923, 0.2726, 0.7345], ["Hf", 0.3267, 0.931, 0.6616], ["O", 0.5719, 0.3853, 0.8875], ["O", 0.1313, 0.1244, 0.9835], ["O", 0.3305, 0.4562, 0.6646], ["O", 0.176, 0.7958, 0.8858], ["O", 0.9359, 0.4613, 0.8811], ["O", 0.19, 0.6188, 0.5995], ["O", 0.9081, 0.6802, 0.5595], ["O", 0.397, 0.5902, 0.8856], ["La", 0.6045, 0.6146, 0.9105], ["La", 0.3992, 0.2991, 0.7121], ["Hf", 0.1755, 0.3926, 0.6309], ["O", 0.1966, 0.2231, 0.6519], ["O", 0.3756, 0.3762, 0.9895], ["O", 0.0769, 0.3729, 0.8212], ["La", 0.2166, 0.9757, 0.8513], ["O", 0.1373, 0.8947, 0.5524], ["Hf", 0.026, 0.2873, 0.8823], ["O", 0.5293, 0.4056, 0.7578], ["O", 0.8409, 0.5365, 0.7609], ["O", 0.1147, 0.1091, 0.7971], ["O", 0.6641, 0.1381, 0.7586], ["O", 0.654, 0.1141, 0.8751], ["La", 0.8599, 0.4997, 0.6135], ["La", 0.7517, 0.0605, 0.6878], ["O", 0.144, 0.9277, 0.6482], ["O", 0.4286, 0.9688, 0.8531], ["La", 0.3614, 0.3746, 0.9067], ["La", 0.9139, 0.8036, 0.7699], ["O", 0.8651, 0.8821, 0.4466], ["La", 0.3959, 0.5874, 0.6073], ["O", 0.4414, 0.7478, 0.5573], ["O", 0.7655, 0.2642, 0.4803], ["O", 0.9746, 0.454, 0.4803], ["O", 0.0398, 0.3734, 0.5856], ["O", 0.2897, 0.7944, 0.4757], ["O", 0.4875, 0.9703, 0.4777], ["Hf", 0.8096, 0.8216, 0.5842], ["O", 0.7606, 0.3406, 0.8133], ["La", 0.563, 0.2432, 0.8215], ["O", 0.8237, 0.9219, 0.8245], ["La", 0.1265, 0.6141, 0.8499], ["O", 0.381, 0.1656, 0.7795], ["N", 0.1314, 0.6238, 0.4561], ["O", 0.6032, 0.2508, 0.6674], ["La", 0.7588, 0.4857, 0.4976], ["N", 0.6627, 0.6214, 0.8354], ["O", 0.1997, 0.3103, 0.7436], ["Hf", 0.8151, 0.5177, 0.8245], ["O", 0.0454, 0.0178, 0.4746], ["O", 0.4774, 0.7826, 0.9582], ["O", 0.2251, 0.2117, 0.4694], ["O", 0.6793, 0.8872, 0.6292], ["O", 0.3755, 0.3746, 0.4441], ["La", 0.0753, 0.7196, 0.6542], ["O", 0.1353, 0.8263, 0.8026], ["La", 0.2633, 0.7303, 0.9448], ["La", 0.7239, 0.3751, 0.7249], ["O", 0.3772, 0.0033, 0.6015], ["O", 0.9456, 0.6554, 0.8242], ["O", 0.5346, 0.5288, 0.4763], ["O", 0.9207, 0.1492, 0.8701], ["O", 0.9261, 0.1076, 0.6567], ["La", 0.8679, 0.1408, 0.7952], ["O", 0.8644, 0.7336, 0.6415], ["O", 0.6122, 0.6285, 0.9946], ["O", 0.0429, 0.7142, 0.9596], ["O", 0.682, 0.8475, 0.7385], ["N", 0.9738, 0.284, 0.9467], ["La", 0.8323, 0.9592, 0.8987], ["O", 0.6631, 0.8447, 0.5452], ["O", 0.7161, 0.5244, 0.6695], ["O", 0.5051, 0.2142, 0.954], ["O", 0.4289, 0.0775, 0.6827], ["O", 0.3093, 0.3886, 0.5815], ["Hf", 0.5193, 0.8873, 0.5919], ["La", 0.4631, 0.1999, 0.6131], ["La", 0.7171, 0.2729, 0.9255], ["O", 0.5875, 0.0801, 0.5709], ["La", 0.1094, 0.7083, 0.5326], ["O", 0.2353, 0.5795, 0.7862], ["La", 0.1631, 0.3468, 0.5251], ["La", 0.0796, 0.1181, 0.7116], ["O", 0.3629, 0.3612, 0.8325], ["La", 0.511, 0.9935, 0.9221], ["Hf", 0.2407, 0.7583, 0.7597]]}, "definitions": "The barrier for holes is the channel's valence edge less the insulator's, and that for electrons is the insulator's conduction edge less the channel's. By our own rule, the glass's valence edge passes over one filled level for every 20 anions, which in oxides usually puts it 0.2 to 0.7 eV under the highest, and with nitrogen can put it further. Its conduction edge passes over up to as many empty levels that are spread over fewer than ten atoms.", "run_times": ["r²SCAN and HSE06 on the channel's crystal in our DFT code (8 atoms): 26 s on 16 vCPUs (Intel Xeon).", "melt, quench and vibrations of the glass with PET-MAD, 6 runs (91 atoms): 1,690 to 2,629 s each on 4 vCPUs (AMD EPYC).", "r²SCAN relaxation of the glass in our DFT code, 6 runs (91 atoms): 607 to 926 s each on 16 vCPUs (AMD EPYC, Intel Xeon).", "levels of the glass in our DFT code, once with HSE06 and twice with dielectric-dependent PBE0, 6 runs (91 atoms): 350 to 591 s each on 16 vCPUs (AMD EPYC, Intel Xeon).", "melt and quench of the insulator on the channel with PET-MAD, 10 runs (204 atoms): 463 to 1,085 s each on 16 vCPUs (AMD EPYC, Intel Xeon).", "r²SCAN relaxation of the stack in our DFT code, 10 runs (204 atoms): 148 to 405 s each on 16 vCPUs (AMD EPYC, Intel Xeon)."]}